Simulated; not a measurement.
{"formula": "WMoS4", "space_group": "Amm2", "property": "Bader charges", "method": {"name": "r²SCAN+rVV10, with Bader's analysis of the density", "program": "our DFT code", "known_error": "In our tests on over 100 crystals, our DFT code's and VASP's mean charges of an element differed by 0.01 e in the median, and by about 0.3 e at most, in perchlorates, where our DFT code's match a calculation with all the electrons."}, "notes": ["A Bader charge is not an oxidation state: in a salt it's usually smaller, and in an alloy it also counts how the atoms share the space.", "Our own script averages the atoms' charges, and gives any maximum of the density on a bond between two like atoms of a non-metal or metalloid to those atoms.", "The values leave out spin–orbit coupling.", "The remaining notes are on the crystal's structure and ground state.", "The gap in r²SCAN+rVV10 is typically 20 to 30% too narrow, by our tests."], "caution": "The crystal's structure or ground state is in some doubt; see the notes after the results.", "structure": {"cell": {"a": 3.179, "b": 12.642, "c": 5.488}, "sites": [["W", "2a", 0, 0, 0], ["Mo", "2b", 0.5, 0, 0.4978], ["S", "4d", 0, 0.1233, 0.3319], ["S", "4e", 0.5, 0.1231, 0.8329]], "relaxed_in": "r²SCAN+rVV10", "starting_structure": "a calculated one from the Open Quantum Materials Database"}, "values": {"mean_charges_e": {"W": 1.48, "Mo": 1.29, "S": -0.69}, "mean_basin_volumes_Å3": {"W": 12.7, "Mo": 12.3, "S": 21.3}}, "ground_state": {"method": "r²SCAN+rVV10", "program": "our DFT code", "energy_above_hull_meV_per_atom": 3, "magnetic_order": "none"}, "notes_on_the_results": {"notes": ["The remaining notes are on the crystal's structure and ground state.", "The crystal's relaxation moved far from the starting structure."]}, "run_times": {"this_property": ["Our DFT code, r²SCAN+rVV10 single point with Bader charges (6 atoms, 324 k-points): 11 s on 4 vCPUs (Intel Xeon)."]}}